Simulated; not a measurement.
{"fragment": "CH2CHC", "formula": "C3H3", "face": "NiSi(111)", "about": "Part of a network of reactions for the thermal atomic layer deposition of NiSi on itself. The slab was cut from the crystal at rev-vdW-DF2's lattice (a = 5.156, b = 3.364, c = 5.600 Å), and is 8.2 Å thick, with its lowest 57% of atoms held and Ni and Si outermost. In rev-vdW-DF2 it had the lowest surface energy, by only 1 to 3%, of 39 endings of 9 low-index faces that aren't polar, each in its smallest cell, at chemical potentials midway between those of the film's equilibria with its two neighbouring solids. In rev-vdW-DF2's tests of this slab with Cl, CO and an adatom, a finer k-mesh than the energies' moved an energy of adsorption by up to 0.01 eV (0.8%), a wider cell (where the site was the same) by 0.009 eV (0.7%), and more held layers by 0.03 eV (2.3%), where the percentages are of those energies' mean size.", "method": "Plane-wave PAW DFT. rev-vdW-DF2 made the structures and vibrations, from starts that learned potentials proposed, and r²SCAN+rVV10, optB88-vdW and RPBE are single points on those structures. optB88-vdW is close kin to rev-vdW-DF2, so their agreement shows little, and RPBE has no dispersion, so it binds large fragments too weakly. A star marks what is adsorbed. Each fragment is alone in its cell on a clean face, where a film that grows is crowded and rough. Energies are electronic, with no zero-point energy unless they say so. The slab is Ni42Si48, with its lowest 51 atoms held, in a cell of 1.16 nm² by 25 Å, with a dipole correction. Its k-mesh is 2×2 shifted for structures and 3×3 shifted for energies, which are extrapolated from a Gaussian smearing of 0.2 eV. Each energy had a search for lower electronic states. rev-vdW-DF2's also tested for a magnet, and the other methods have spin only where it found one. Free molecules and solids were relaxed in rev-vdW-DF2 too, in cells and meshes of their own, and each method has one cutoff for them and the slab. Atoms count as bonded within 1.22 times the sum of their covalent radii plus 0.1 Å, and hollows of different stacking aren't told apart. Wavenumbers are with the slab held still, so by the reduced mass the stretch of a bond to one of its atoms is too low, by up to about half where that atom is much the lighter.", "search": "The learned potential PET-MAD relaxed 112 starts, which were made by docking it at random sites. It then tried 64 changes to the lowest. Another learned potential relaxed 144 more starts. DFT relaxed 5 of the proposed structures.", "known_errors": ["Against 9 binding energies of H, O and small molecules on Ru, Rh and Ir, derived from measurements, the mean absolute error was 0.33 eV (29% of the mean size) in rev-vdW-DF2, 0.49 (43%) in r²SCAN+rVV10, 0.33 (29%) in optB88-vdW and 0.29 (25%) in RPBE. In rev-vdW-DF2, all of them were too strong. RPBE's error is mostly that of NH₃ and two alkanes, which it binds too weakly or not at all. In rev-vdW-DF2, 7 differences between them of over 0.2 eV (0.61 on average) were 25% off, and 100% had the right sign. So rev-vdW-DF2 missed our pass mark (0.2 eV and 25%, with differences under 50% off and 85% right in sign). Trends between faces are barely tested. No measured case had a halogen, a precursor or a large ligand, or was on Mo or a compound.", "A random 75 early fragments were searched again, about three times as hard and from another seed. In rev-vdW-DF2 that found a state over 0.1 eV lower (3% of a mean formation energy) in 6 of them, by at most 0.8 eV. The larger ones among them had had about 50 to 65 starts on PET-MAD, where later ones have 112."], "formation_energy_eV": {"reaction": "3 CH4(g) → CH2CHC* + 4.5 H2(g)", "rev-vdW-DF2": 2.93, "r²SCAN+rVV10": 3.13, "optB88-vdW": 2.95, "RPBE": 3.98, "range": "1.05 eV, 32% of their mean size (0.20 eV without RPBE)", "signs": "agree"}, "in_rev-vdW-DF2": {"bonded": "C to 1 Ni and 2 Si; C to 1 Si (×2)", "bonds_to_the_slab_Å": {"C1–Si(s)": [1.86, 1.9], "C1–Ni(s)": [2.12], "C2–Si(s)": [1.94], "C4–Si(s)": [1.97]}, "own_bonds_Å": {"C1–C2": 1.53, "C2–H3": 1.1, "C2–C4": 1.53, "C4–H5": 1.1, "C4–H6": 1.1}, "bader_charge_e": -2.56, "bader_charges_e": {"C1": -1.52, "C2": -0.53, "H3": 0.03, "C4": -0.58, "H5": 0.01, "H6": 0.02}, "work_function_eV": {"clean": 4.92, "with_it": 4.63}, "d_band_centre_of_the_bonded_atoms_when_clean_eV": -2.19, "largest_move_of_a_slab_atom_Å": 0.39, "poses_and_their_eV_above_it_on_the_structures_mesh": [["C to 1 Ni and 2 Si; C to 1 Si (×2)", 0.0], ["C to 1 Ni and 2 Si; C to 1 Si", 0.13], ["C to 1 Ni and 2 Si; C to 1 Si", 0.16], ["C to 2 Ni and 1 Si; C to 1 Ni; C to 1 Si", 0.32]], "structure_Å": "C1 0.00 0.00 0.41; C2 0.23 -1.21 1.32; H3 0.76 -0.95 2.26; C4 -0.96 -2.13 1.59; H5 -0.62 -2.99 2.20; H6 -1.76 -1.61 2.14; Ni(s) 0.52 -0.59 -1.56; Si(s) -1.59 0.33 -0.49; Si(s) 1.49 1.03 -0.16; Si(s) 1.36 -2.09 0.02; Si(s) -1.79 -2.82 -0.05"}, "run_times": ["a search for a fragment's poses with the learned potential PET-MAD (96 atoms): 555 s on 16 vCPUs (AMD EPYC).", "relaxations with a learned potential, and not DFT (96 atoms): 21 s on one shared H100.", "rev-vdW-DF2 relaxation of a slab, 6 runs (90 to 96 atoms): 40 to 121 s each on 16 vCPUs (AMD EPYC).", "rev-vdW-DF2 single point on a slab, with a search for lower electronic states, 3 runs (90 to 96 atoms): 27 to 337 s each on 16 vCPUs (AMD EPYC).", "r²SCAN+rVV10 single point on a slab, with a search for lower electronic states, 2 runs (90 to 96 atoms): 126 to 228 s each on 16 vCPUs (AMD EPYC).", "optB88-vdW single point on a slab, with a search for lower electronic states, 2 runs (90 to 96 atoms): 44 to 85 s each on 16 vCPUs (AMD EPYC).", "RPBE single point on a slab, with a search for lower electronic states, 2 runs (90 to 96 atoms): 29 to 91 s each on 16 vCPUs (AMD EPYC, Intel Xeon).", "rev-vdW-DF2 force constants of an adsorbate by finite differences in the DFT code (96 atoms): 947 s on 16 vCPUs (AMD EPYC)."]}